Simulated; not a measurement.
{"formula": "CdSb6S8I4", "space_group": "P-1", "property": "band gap under pressure", "method": {"name": "r²SCAN+rVV10, from cells of slightly less and more volume with the shape and atoms relaxed, at 0 K", "program": "dft", "known_error": "In our tests of r²SCAN on nine mostly stiff crystals without moments, the gap's dE/d ln V was on average 1.0 eV from the measured one and its dE/dP 7 meV per GPa, though a soft crystal's error per GPa can be many times that."}, "notes": ["Its molecules, chains or layers are only weakly bound to one another, so the modulus, and any slope per GPa, is rough.", "The slopes leave out spin–orbit coupling, which can change them.", "The remaining notes are on the crystal's structure and ground state.", "The gap in r²SCAN+rVV10 is typically 20 to 30% too narrow, by our tests.", "With spin–orbit coupling a gap in r²SCAN+rVV10 is usually too narrow, so it needn't be nearer the real one than the gap without."], "caution": "Some of these results are doubtful; see the notes after them.", "values": {"gap_slope_with_pressure_meV_per_GPa": -49.6, "gap_slope_with_log_volume_eV": 1.04, "least_direct_gap_slope_with_log_volume_eV": 0.63, "hydrostatic_bulk_modulus_GPa": 21.0}, "structure": {"cell": {"a": 7.324, "b": 8.867, "c": 8.924, "alpha": 90.83, "beta": 71.47, "gamma": 84.34}, "sites": [["Cd", "1a", 0, 0, 0], ["Sb", "2i", 0.2197, 0.706, 0.2151], ["Sb", "2i", 0.2411, 0.0689, 0.5627], ["Sb", "2i", 0.248, 0.3572, 0.8528], ["S", "2i", 0.0844, 0.689, 0.9815], ["S", "2i", 0.0881, 0.9895, 0.2763], ["S", "2i", 0.0963, 0.3565, 0.6106], ["S", "2i", 0.341, 0.072, 0.8112], ["I", "2i", 0.348, 0.7148, 0.541], ["I", "2i", 0.349, 0.3343, 0.1557]], "relaxed_in": "r²SCAN+rVV10", "starting_structure": "a measured one from the Crystallography Open Database"}, "ground_state": {"method": "r²SCAN+rVV10", "program": "dft", "energy_above_hull_meV_per_atom": 0, "band_gap_eV": 1.73, "band_gap_with_spin_orbit_eV": 1.61, "magnetic_order": "none"}, "notes_on_the_results": {"notes": ["With 2% less and more volume (steps of 0.02 in ln V), and the shape and atoms relaxed, the pressure changes by +0.45 and −0.39 GPa, which is a bulk modulus of 21.0 GPa. Each 1% of volume changes a by 0.39%, b by 0.31% and c by 0.30%, and the angles too.", "The r²SCAN+rVV10 gap changes by −20 meV when squeezed and by +22 meV when stretched, so dE/d ln V is 1.04 eV and dE/dP is −49.6 meV per GPa.", "The least direct gap changes by −12 meV when squeezed and by +13 meV when stretched, so its dE/d ln V is 0.63 eV and its dE/dP is −30.2 meV per GPa.", "A slope of under 1 eV in the volume is within the method's error, so even its sign is unsure."]}, "run_times": {"this_property": ["r²SCAN+rVV10 relaxation in a fixed cell, 11 runs (19 atoms, 72 k-points): from 31 s (3 steps) to 81 s (7 steps) on 16 vCPUs (AMD EPYC), summing to 9.9 min.", "r²SCAN+rVV10 single point with band energies, 3 runs (19 atoms, bands at 67 k-points): from 22 s to 25 s (both of those: 24 k-points) on 16 vCPUs (AMD EPYC), summing to 69 s.", "Together these used 2.9 vCPU-hours."]}}